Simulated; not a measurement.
{"formula": "PbTaSe2", "space_group": "P-6m2", "property": "relaxed structure and ground state", "method": {"name": "r²SCANh", "program": "dft", "in_general": "The crystal is relaxed with density functional theory in a plane-wave PAW code, using r²SCANh, a hybrid of r²SCAN with a tenth of exact exchange, with spin. DFT starts from a learned potential's guess (PET-MAD or PET-OMat) where that lies near the starting structure, and from the starting structure too where the guess goes far. A few collinear magnetic orders are tried wherever a moment survives, and the relaxation keeps the starting symmetry unless such an order lowers it. All this is at 0 K, for perfectly ordered crystals, without zero-point energy, spin–orbit coupling, a Hubbard U or long-range dispersion forces. Here r²SCAN relaxes each crystal first and searches its magnetic orders. r²SCANh then relaxes it again on a coarser k-mesh, and its energy is corrected to the usual mesh by the change that r²SCAN shows between the two. That leaves an error of about 2 meV per atom in an insulator, and up to 20 in a metal. Where both functionals give a crystal no moments and a gap of over 0.15 eV, and r²SCAN shows that the coarser mesh displaces its structure, that is corrected in the same way."}, "notes": ["r²SCANh began from r²SCAN's result, and ran on a coarser k-mesh. Its energy is corrected to the usual mesh by the change that r²SCAN shows between the two, which in a metal leaves it uncertain by 5 to 20 meV per atom."], "values": {"volume_Å3_per_atom": 24.31, "density_g_per_cm3": 9.32, "formation_energy_eV_per_atom": -0.795, "band_gap_eV": 0.0, "magnetic_order": "ferromagnetic", "net_spin_moment_μB_per_formula_unit": 0.19, "largest_atomic_spin_moment_μB": 0.09}, "structure": {"cell": {"a": 3.456, "c": 9.402}, "sites": [["Pb", "1a", 0, 0, 0], ["Ta", "1d", "1/3", "2/3", 0.5], ["Se", "2g", 0, 0, 0.3248]], "relaxed_in": "r²SCANh", "starting_structure": "a measured one from the Crystallography Open Database", "before_relaxation": {"space_group": "P-6m2", "cell": {"a": 3.44, "c": 9.35}, "sites": [["Pb", "1a", 0, 0, 0], ["Ta", "1d", "1/3", "2/3", 0.5], ["Se", "2g", 0, 0, 0.31]]}}, "measured": ["Measured at an unlisted temperature: a = 3.440 Å and c = 9.350 Å (Physica B and C (Netherland) 99, 121, 1980; COD 1537921). The relaxed volume is 1.5% larger. In the measured cell, the relaxed fractional coordinates put every atom within 0.14 Å of its measured place. One Pb atom's 2 nearest Se in the measured crystal lie at a mean of 2.90 Å, and in the relaxed one the same atoms lie at a mean of 3.05 Å. One Ta atom's 6 nearest Se in the measured crystal lie at a mean of 2.66 Å, and in the relaxed one the same atoms lie at a mean of 2.59 Å. Either the calculation or the measurement may be at fault, since published coordinates are often much less sure than the cell."], "notes_on_the_results": {"notes": ["Relaxed PbTaSe₂: space group P-6m2, 4 atoms in the primitive cell, 24.31 Å³ per atom, 9.32 g/cm³", "Neighbours: Pb has 2 Se at 3.05 Å (180° apart) and 6 Pb at 3.46 Å. Ta has 6 Se at 2.59 Å and 6 Ta at 3.46 Å [TaSe₆ trigonal prism]. Se has 3 Ta at 2.59 Å and 1 Pb at 3.05 Å.", "DFT ends in this structure both from the starting structure and from a learned potential's guess. Those two relaxations were in r²SCAN, from whose result r²SCANh went on.", "Formation energy: −0.795 eV per atom, from fcc Pb (space group Fm-3m), bcc Ta (space group Im-3m) and trigonal Se (space group P3_121).", "Magnetism: ferromagnetic, with a net moment of 0.19 μB per formula unit (μ₀M = 0.023 T). The moments within atomic spheres, whose radii are about 0.4 of each atom's shortest bond and so grow with it, are Ta 0.09 μB. r²SCAN gives smaller moments or none. These came from a start with parallel high spins in r²SCANh, which ended 2 meV per atom below its run from r²SCAN's state, before any atom moved. Opposed spins of that size weren't tried, so they may lie lower.", "r²SCAN had relaxed the crystal to 24.51 Å³ per atom.", "Band gap (r²SCANh): none, so it is a metal."]}, "run_times": {"this_calculation": ["r²SCAN single point, 10 runs (4 atoms): from 7 s (400 k-points, light settings) to 34 s (2,527 k-points, spin-polarised) on 4 vCPUs (AMD EPYC), summing to 2.5 min.", "r²SCAN relaxation, 2 runs (4 atoms, 5 steps): 8 s (192 k-points) and 15 s (484 k-points) on 4 vCPUs (AMD EPYC).", "r²SCAN relaxation (4 atoms, 2,527 k-points, 5 steps): 16 s on 16 vCPUs (AMD EPYC).", "r²SCANh single point, 4 runs (4 atoms, 324 k-points): from 29 s to 72 s (spin-polarised) on 16 vCPUs (AMD EPYC), summing to 3.1 min.", "PBEsol+U single point, 2 runs (4 atoms, 50 k-points, spin-polarised): 5 s each on 4 vCPUs (AMD EPYC).", "PBEsol+U search for the lowest filling of the orbitals (4 atoms, 50 k-points, spin-polarised, light settings): 38 s on 4 vCPUs (AMD EPYC).", "r²SCANh relaxation, 2 runs (4 atoms, 324 k-points): 2.4 min (5 steps) and 2.6 min (spin-polarised, 4 steps) on 16 vCPUs (AMD EPYC).", "Together these used 2.5 vCPU-hours."]}}